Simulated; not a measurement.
{"formula": "Ba2Ag5Al5", "space_group": "Pmmm", "property": "Bader charges", "method": {"name": "r²SCAN, with Bader's analysis of the density", "program": "our DFT code", "known_error": "In our tests on over 100 crystals, our DFT code's and VASP's mean charges of an element differed by 0.01 e in the median, and by about 0.3 e at most, in perchlorates, where our DFT code's match a calculation with all the electrons."}, "notes": ["Sites are numbered by element in the order of the structure's list, and are given only where an element's atoms differ by 0.05 e or more.", "A Bader charge is not an oxidation state: in a salt it's usually smaller, and in an alloy it also counts how the atoms share the space.", "Our own script averages the atoms' charges, and gives any maximum of the density on a bond between two like atoms of a non-metal or metalloid to those atoms.", "Electrons between the atoms, as in an electride, count as an atom's unless the density has a maximum there."], "caution": "The crystal's structure or ground state is in some doubt; see the notes after the results.", "structure": {"cell": {"a": 4.504, "b": 5.639, "c": 10.256}, "sites": [["Ba", "1a", 0, 0, 0], ["Ba", "1g", 0, 0.5, 0.5], ["Ag", "1d", 0.5, 0, 0.5], ["Ag", "2q", 0, 0, 0.3165], ["Ag", "2r", 0, 0.5, 0.1722], ["Al", "1f", 0.5, 0.5, 0], ["Al", "4v", 0.5, 0.2514, 0.2486]], "relaxed_in": "r²SCAN", "starting_structure": "a calculated one from the Alexandria database"}, "values": {"mean_charges_e": {"Ba": 1.19, "Ag": -0.85, "Al": 0.37}, "charges_of_unlike_sites_e": {"Ba1": 1.17, "Ba2": 1.22, "Ag1": -0.56, "Ag2": -0.84, "Ag3": -1.01, "Al1": 0.14, "Al2": 0.43}, "mean_basin_volumes_Å3": {"Ba": 25.6, "Ag": 23.7, "Al": 18.2}}, "ground_state": {"method": "r²SCAN", "program": "our DFT code", "energy_above_hull_meV_per_atom": 61, "magnetic_order": "none"}, "notes_on_the_results": {"notes": ["The remaining notes are on the crystal's structure and ground state.", "The crystal lies 61 meV per atom above another structure of this formula, one from the Materials Project in space group Amm2."]}, "run_times": {"this_property": ["Our DFT code, r²SCAN single point with Bader charges (12 atoms, 360 k-points): 16 s on 16 vCPUs (Intel Xeon)."]}}